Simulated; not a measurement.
{"formula": "Ag(HF2)2F2", "space_group": "C2/m", "property": "band gap", "method": {"name": "HSE06, without phonons or spin–orbit coupling", "program": "dft", "known_error": "We have no test on such magnets, and in our tests on 44 magnetic insulators of 3d metals HSE06 missed the measured gap by 0.7 eV on average."}, "notes": ["Whether the gap is direct is judged in the zone of the magnetic cell, which is twice as large as the crystal's primitive cell and folds its bands.", "The remaining notes are on the crystal's structure and ground state.", "r²SCAN+rVV10 can choose the wrong magnetic order, or give one to a crystal that really has none."], "caution": "The crystal's structure or ground state is in some doubt; see the notes after the results.", "structure": {"cell": {"a": 8.345, "b": 5.79, "c": 4.743, "beta": 117.66}, "sites": [["Ag", "2a", 0, 0, 0], ["H", "4f", 0.25, 0.25, 0.5], ["F", "4i", 0.2219, 0, 0.9878], ["F", "8j", 0.0979, 0.2504, 0.339]], "relaxed_in": "r²SCAN+rVV10", "starting_structure": "a calculated one from the Alexandria database"}, "values": {"band_gap_eV": 2.63, "gap_type": "direct", "least_direct_gap_eV": 2.63, "sizes_of_the_largest_moments_within_atomic_spheres_μB": {"Ag": 0.46}}, "ground_state": {"method": "r²SCAN+rVV10", "program": "dft", "energy_above_hull_meV_per_atom": 56, "band_gap_eV": 1.04, "magnetic_order": "antiferromagnetic"}, "notes_on_the_results": {"notes": ["The remaining notes are on the crystal's structure and ground state.", "The crystal's relaxation began in space group C2/c with 18 atoms in the primitive cell, and ended within 0.03 Å of the higher symmetry of space group C2/m.", "In its magnetic order, a distortion strains the crystal by up to 0.3% and shifts atoms by up to 0.01 Å, which is averaged out in the structure that is given."]}, "run_times": {"this_property": ["HSE06 single point with band energies (18 atoms, 40 k-points, bands at 7 k-points, spin-polarised): 17 s on 16 vCPUs (AMD EPYC)."]}}